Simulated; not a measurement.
{"formula": "La3GaO6", "space_group": "Cmc2_1", "property": "point defect", "of": {"defect": "interstitial La"}, "method": {"name": "HSE06 supercell at one k-point, with the atoms held where r²SCAN left them after a search in PBEsol, and corrected for its size", "program": "VASP 6.6.1, with our DFT code for the band gap and the permittivities, and pydefect 0.10.1 for the correction", "known_error": "This sort of defect wasn't checked systematically, but donors' levels deeper than 0.1 eV were 0.3 eV from measured ones on average, and anion vacancies' 0.5 eV."}, "notes": ["Charges from +4 to −3 were calculated, in a supercell of 60 atoms whose images lie 9.5 Å apart. There, at one mean-value k-point, away from Γ, VASP relaxed 21 defect structures with PBEsol, and then, with r²SCAN, the best at each charge that the defect held. A relaxation stops, often at its first step in the second functional, once it is predicted to gain under 4 meV more in the first or 8 meV in the second, and that gain is counted. One that runs out of steps may have up to 50 meV left. The size correction (after Kumagai and Oba) uses a static permittivity of 16.4 to 18.5 by axis.", "Where La has a partly filled d or f shell, its levels are less sure, since its structures and spins come from semilocal functionals, and a hybrid too can misplace such a shell. Much of the conduction-band bottom lies on La, whose 4f levels r²SCAN misplaces, so the defect's levels are less sure than usual.", "Only its likeliest places were calculated, so a lower one may have been missed. Only the nearest neighbours are listed, so longer bonds may be left out.", "The remaining notes are on the crystal's structure and ground state.", "The gap in r²SCAN is typically 20 to 30% too narrow, by our tests."], "caution": "Some of these results are doubtful; see the notes after them.", "structure": {"cell": {"a": 9.404, "b": 11.829, "c": 5.684}, "sites": [["La", "4a", 0, 0.1053, 0], ["La", "8b", 0.1937, 0.3929, 0.0375], ["Ga", "4a", 0, 0.3085, 0.5752], ["O", "4a", 0, 0.286, 0.2537], ["O", "4a", 0, 0.4547, 0.6992], ["O", "8b", 0.1516, 0.2402, 0.7365], ["O", "8b", 0.159, 0.0114, 0.2719]], "relaxed_in": "r²SCAN", "starting_structure": "a calculated one from the Materials Project"}, "values": {"host_band_gap_eV": 5.48, "stable_charges": [3, 1, -3], "transition_levels": [{"charges": "+3/+1", "above_valence_band_eV": 3.05, "below_conduction_band_eV": 2.43}, {"charges": "+1/-3", "above_valence_band_eV": 4.55, "below_conduction_band_eV": 0.94}]}, "ground_state": {"method": "r²SCAN", "program": "our DFT code", "energy_above_hull_meV_per_atom": 0, "magnetic_order": "none"}, "notes_on_the_results": {"notes": ["VASP then ran HSE06 on seven of the defect's structures and on the perfect cell, with the atoms held. Those are the states that were stable in r²SCAN or might become so, with any other spin that lay lowest in PBEsol but that neither of the two could hold, and the hybrid hasn't tested any other charge. The valence-band top is the perfect cell's highest level, moved by r²SCAN's step from its k-point to the true top, and the gap of 5.5 eV is HSE06's by our DFT code.", "As the Fermi level rises through the gap, the defect's charge goes from +3 to +1, then −3. (+3/+1) lies 3.05 eV above the valence-band top and 2.43 eV below the conduction-band bottom. It takes more than one electron at once (negative U), and there the charge +2 lies 0.53 eV higher. (+1/−3) lies 4.55 eV above the valence-band top and 0.94 eV below the conduction-band bottom. It takes more than one electron at once (negative U), and there the charge 0 lies 0.34 eV higher, −1 lies 0.16 eV higher and −2 lies 0.69 eV higher.", "Counting from the valence-band top, the study from r²SCAN's energies, in the same gap, has (+3/+1) at 2.96 eV; (+1/−3) at 4.44 eV.", "At a charge of +3, it has 5 O at 2.15 to 2.60 Å, and one Ga atom has moved 1.6 Å away from it. At a charge of +1, it has 4 O at 2.25 to 2.62 Å, and one Ga atom has moved 1.8 Å away from it. At a charge of −3, it has 4 O at 2.16 to 2.48 Å, and 2 O atoms have moved 1.7 Å off their sites.", "HSE06 often makes so wide a gap too narrow, by a few tenths of an eV or, in the widest, by over 2 eV, so levels may lie further from one edge or both than is given, and one just inside the true gap may be missed."]}, "run_times": {"this_property": ["Our DFT code, r²SCAN single point (20 atoms, 32 k-points): 17 s on 4 vCPUs (AMD EPYC).", "Our DFT code, HSE06 single point with band energies (20 atoms, 16 k-points, bands at 1 k-point): 1.8 min on 16 vCPUs (AMD EPYC).", "Our DFT code, r²SCAN single point with band energies (20 atoms, 54 k-points, bands at 4 k-points): 24 s on 4 vCPUs (AMD EPYC).", "Our DFT code, r²SCAN DFPT Γ-point phonons, permittivity and Born charges with their ground state (20 atoms, 32 k-points, further k-points of its own for the field's response): 55 s on 16 vCPUs (AMD EPYC).", "pydefect, finite-size charge corrections, 33 runs: 2 to 3 s each on 4 vCPUs, summing to 71 s.", "Its runs, timed or not, include those on the perfect crystal, and the semilocal search for the defect's structures."]}}